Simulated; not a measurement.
{"formula": "La2Hf2O7", "space_group": "Fd-3m", "property": "point defect", "of": {"defect": "Mg on La's site"}, "method": {"name": "HSE06 supercell at one k-point, with the atoms held where r²SCAN left them after a search in PBEsol, and corrected for its size", "program": "VASP 6.6.1, with our DFT code for the band gap and the permittivities, and pydefect 0.10.1 for the correction", "known_error": "Only two deep acceptors' levels were checked, which were 0.06 and 0.13 eV deeper than measured; it binds localised holes less deeply than our study in r²SCAN, by up to 2 eV in the widest gaps."}, "notes": ["Charges from +1 to −1 were calculated, in a supercell of 88 atoms whose images lie 10.8 Å apart. There, at one mean-value k-point, away from Γ, VASP relaxed eight defect structures with PBEsol, and then, with r²SCAN, the best at each charge that the defect held. A relaxation stops, often at its first step in the second functional, once it is predicted to gain under 4 meV more in the first or 8 meV in the second, and that gain is counted. One that runs out of steps may have up to 50 meV left. The size correction (after Kumagai and Oba) uses a static permittivity of 27.", "The remaining notes are on the crystal's structure and ground state.", "The gap in r²SCAN is typically 20 to 30% too narrow, by our tests."], "caution": "Some of these results are doubtful; see the notes after them.", "structure": {"origin_choice": 2, "cell": {"a": 10.773}, "sites": [["La", "16c", 0, 0, 0], ["Hf", "16d", 0.5, 0.5, 0.5], ["O", "8a", 0.125, 0.125, 0.125], ["O", "48f", 0.42, 0.125, 0.125]], "relaxed_in": "r²SCAN", "starting_structure": "a calculated one from the Materials Project"}, "values": {"host_band_gap_eV": 5.98, "stable_charges": [1, -1], "further_charges_may_be_stable": true, "transition_levels": [{"charges": "+1/-1", "above_valence_band_eV": 0.7, "below_conduction_band_eV": 5.28}]}, "ground_state": {"method": "r²SCAN", "program": "our DFT code", "energy_above_hull_meV_per_atom": 0, "magnetic_order": "none"}, "notes_on_the_results": {"notes": ["VASP then ran HSE06 on three of the defect's structures and on the perfect cell, with the atoms held. Those are the states that were stable in r²SCAN or might become so, and the hybrid hasn't tested any other charge. The valence-band top is the perfect cell's highest level, moved by r²SCAN's step from its k-point to the true top, and the gap of 6.0 eV is HSE06's by our DFT code. These values leave out spin–orbit coupling, which narrows the ground state's gap by 0.06 eV.", "As the Fermi level rises through the gap, the defect's charge goes from +1 to −1. (+1/−1) lies 0.70 eV above the valence-band top and 5.28 eV below the conduction-band bottom. It takes more than one electron at once, but there the charge 0 lies 0.08 eV higher, so near that a negative U isn't shown.", "Counting from the valence-band top, the study from r²SCAN's energies, in the same gap, has (+1/0) unsettled at 0.32 eV; (0/−1) at 0.88 eV. That study's energy at a charge of 0 isn't plain r²SCAN's, whose self-interaction tends to spread a carrier. The trapped hole's energy is taken from its orbital, as calculated in the same structure without that carrier.", "At a charge of −1, it has 4 O at 2.06 to 2.09 Å, where La had 8 O at 2.33 to 2.64 Å (of which 4 O are now 2.85 to 3.55 Å away), and lies 0.7 Å off the site. At a charge of +1, it has 6 O at 2.01 to 2.56 Å, where La had 8 O at 2.33 to 2.64 Å (of which 2 O are now 3.56 to 3.69 Å away), and lies 0.7 Å off the site, and one O atom has moved 2.1 Å off its site.", "At a charge of +1, HSE06 leaves a force of 0.9 eV/Å, net of any in the perfect cell, on an atom, so that state might gain up to some tenths of an eV by relaxing. With self-interaction taken out, the study in r²SCAN traps a hole 0.88 eV from the valence-band top, at a charge of 0. Methods can differ by half an eV or more on such a carrier, even on one structure.", "Much of the conduction-band bottom lies on La, whose 4f levels r²SCAN misplaces, so the defect's levels are less sure than usual.", "Places off the site weren't searched at a charge of −1, and so small an ion may lie lower at one. This Mg has no valence electron left to give once the defect's charge is −1, so at +1 the further holes are on the host's atoms, some of which may have formed a new bond. Only the nearest neighbours are listed, so longer bonds may be left out.", "HSE06 often makes so wide a gap too narrow, by a few tenths of an eV or, in the widest, by over 2 eV, so levels may lie further from one edge or both than is given, and one just inside the true gap may be missed.", "The remaining notes are on the crystal's structure and ground state.", "Learned potentials relaxed some other structures of this formula and put them higher, and DFT didn't calculate them, so one may still be lower."]}, "run_times": {"this_property": ["Our DFT code, HSE06 single point with band energies (22 atoms, 16 k-points, bands at 1 k-point): 55 s on 16 vCPUs (AMD EPYC).", "Our DFT code, r²SCAN single point with band energies (22 atoms, 4×4×4 k-mesh, bands at 4 k-points): 9 s on 4 vCPUs (AMD EPYC).", "Our DFT code, r²SCAN DFPT Γ-point phonons, permittivity and Born charges with their ground state (22 atoms, 3×3×3 k-mesh, further k-points of its own for the field's response): 45 s on 16 vCPUs (AMD EPYC).", "pydefect, finite-size charge corrections, 14 runs: 2 to 6 s each on 4 vCPUs, summing to 44 s.", "Its runs, timed or not, include those on the perfect crystal, and the semilocal search for the defect's structures."]}}